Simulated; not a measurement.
{"formula": "Sr2PaNpO8", "space_group": "P2/m", "property": "refractive index and optical absorption", "method": {"name": "r²SCAN by independent particles, moved to HSE06's gap, without excitons, local fields, phonons or spin–orbit coupling", "program": "dft", "known_error": "In our tests on 54 crystals with direct gaps over 1.2 eV, it missed the refractive index measured below the gap by 3% on average, while Abbe numbers were about a quarter too high, and absorption near the edge was often only half the measured."}, "notes": ["The onsets share the error of HSE06's gap. In our three tests on gaps that end in an empty f level, HSE06 without spin–orbit coupling lay 0 to 1.1 eV above the measured optical gap.", "Coordinates of k are in the reciprocal axes of the conventional cell.", "The remaining notes are on the crystal's structure and ground state.", "Few compounds of Pa have been made, so a missing competing phase is likelier than usual.", "Where empty 5f levels set the gap, that in r²SCAN can be far narrower than a hybrid functional's, and we haven't tested it against measurement.", "With spin–orbit coupling a gap in r²SCAN is usually too narrow, so it needn't be nearer the real one than the gap without."], "caution": "Some of these results are doubtful; see the notes after them.", "structure": {"cell": {"a": 3.99, "b": 7.462, "c": 5.738, "beta": 96.78}, "sites": [["Sr", "2i", 0, 0.2521, 0], ["Pa", "1g", 0.5, 0, 0.5], ["Np", "1h", 0.5, 0.5, 0.5], ["O", "2m", 0.0578, 0, 0.2784], ["O", "2n", 0.0874, 0.5, 0.295], ["O", "4o", 0.4405, 0.2696, 0.7102]], "relaxed_in": "r²SCAN", "starting_structure": "a calculated one from the Alexandria database"}, "values": {"refractive_index_at_long_wavelengths": 2.24, "electronic_permittivity": 5.02, "refractive_index_at_589_nm": 2.39, "refractive_index_at_589_nm_by_polarisation": {"at 28° from c": 2.18, "at 35° from a": 2.4, "along b": 2.57}, "birefringence_at_long_wavelengths": 0.311, "birefringence_at_589_nm": 0.389, "abbe_number": null, "onset_of_direct_absorption_at_1_per_μm_eV": 2.6, "onset_above_band_gap_eV": 0.04, "onset_of_direct_absorption_at_10_per_μm_eV": 3.13, "direct_absorption_at_589_nm_per_μm": 0, "efficiency_of_an_ideal_solar_cell_0.5_μm_thick_by_direct_absorption_percent": 10.2}, "ground_state": {"method": "r²SCAN", "program": "dft", "energy_above_hull_meV_per_atom": 105, "magnetic_order": "none"}, "notes_on_the_results": {"notes": ["Every transition is moved up by 1.32 eV, which makes the least direct gap 2.57 eV, as in HSE06. That is also its band gap, to within 0.02 eV.", "The transition across r²SCAN's least direct gap, at the zone-boundary point k = (0.5, 0, −0.5), is weak: its Kane energy 2|p|²/m is 0.03 eV, as a mean over polarisations. No transition at that point up to 3.0 eV higher has a mean Kane energy of 1 eV.", "Some polarisation reaches 1 per μm at 2.57 eV, and at 2.98 eV all of them do, a spread of 0.40 eV. The first polarisation lies along b and the last at 9° from c, 90° apart.", "Up to 10 eV, the mean ε₂, smoothed by 0.1 eV, has 5 peaks, of which the lowest in energy and the most prominent are 4.0 at 3.6 eV, 4.0 at 7.1 eV, 3.2 at 8.5 eV and 4.9 at 9.8 eV.", "The mean index rises by 0.1959 from 656 to 486 nm, for an Abbe number of 7.1, which doesn't count, since the crystal absorbs at or near those wavelengths.", "Sunlight (AM1.5G) offers 5.5 mA/cm² above the band gap of 2.56 eV, of which a film 500 nm thick on a mirror, with no reflection at its front, absorbs 4.9. With only the radiative loss of a perfect absorber with that gap, a film's efficiency would be 10.2%. That is as uncertain as the absorption near the edge.", "The shift exceeds the gap that it corrects, so the strength of the absorption near the edge is uncertain. With an empty 5f shell, the real absorption can begin far under HSE06's gap. UO₃'s begins about 1 eV under it (Wei et al., Chem. Sci. 16, 6744, 2025), and uranyl salts absorb from 2.5 eV (Skrodzki et al., Sci. Rep. 8, 11629, 2018), though our HSE06 gives UO₂F₂ a gap of 5.0 eV. If p, d or f levels of Pa and Np form a band edge, spin–orbit coupling mixes them, which can brighten a weak or forbidden transition, though not one that parity forbids, and can shrink the spread between polarisations. r²SCAN misplaces the f levels of Pa and Np, so the transitions from or to them are unreliable.", "Spin–orbit coupling, which is left out, narrows the least direct gap by 0.21 eV, and may move the onsets by as much."]}, "run_times": {"this_property": ["HSE06 single point with band energies (12 atoms, 84 k-points, bands at 7 k-points): 91 s on 16 vCPUs (AMD EPYC).", "r²SCAN single point with independent-particle optics, 2 runs (12 atoms, 108 k-points): 74 s (1 k-point for the optics, 50 empty bands) and 15 min (71 empty bands, k·p interpolation between the k-points) on 4 vCPUs (Intel Xeon).", "Together these used 89 vCPU-minutes."]}}